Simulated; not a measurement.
{"formula": "La2NiAg2", "space_group": "C2/m", "property": "relaxed structure and formation energy", "method": {"name": "r²SCAN", "program": "dft", "known_error": "On alloys and other crystals with few anions or none in our tests, it missed measured formation enthalpies by 0.05 eV per atom and volumes by 1.5% on average. Its competing phases and elements may have used any of our builds. Put on one zero, their energies agreed within 0.13 meV per atom in nine of ten, but about one magnetic run in fifty ended in another state."}, "notes": ["A learned potential took the relaxation's first steps, and DFT finished it. No distortion of lower symmetry was looked for, except any that an order of spins or orbitals brings, so the crystal may be unstable against one.", "The hull is built from a list of measured and predicted phases of these elements, in the same method. Most of those were relaxed by a learned potential and then loosely by DFT, which in a few left the potential's cell as it was.", "In our tests the cohesive energies of 22 transition metals missed by 0.4 eV per atom on average, and a compound carries its elements' errors in proportion.", "The states at the Fermi level are averaged over about 0.1 eV.", "A label such as La1 counts that element's sites, in the structure's order.", "The formation energy is relative to double hcp La, ferromagnetic fcc Ni and fcc Ag.", "Our list of phases has no other structure of this formula, so none was compared."], "values": {"formation_energy_eV_per_atom": -0.257, "energy_above_hull_meV_per_atom": 37, "cohesive_energy_eV_per_atom": 3.91, "band_gap_eV": 0.0, "states_at_fermi_level_per_eV_per_atom": 0.57, "unenhanced_sommerfeld_coefficient_mJ_per_K2_per_mol_of_atoms": 1.35, "density_g_per_cm3": 7.41, "volume_Å3_per_atom": 24.76, "magnetic_order": "none", "dimensions_of_bonding": 3, "is_polar": false, "nearest_neighbours_Å": {"Ni–Ag": 2.62, "La–Ni": 2.89}, "neighbours": {"La1": "4 Ni (2 at 2.91, 1 at 3.70 and 1 at 3.81 Å), 7 Ag at 3.20 to 3.32 Å and 3 La (1 at 3.76 and 2 at 3.99 Å)", "La2": "2 Ni at 2.89 Å (87° apart), 6 Ag at 3.19 to 3.36 Å and 5 La (1 at 3.76, 2 at 3.99 and 2 at 4.10 Å)", "Ni": "3 Ag (2 at 2.62 and 1 at 2.69 Å) and 6 La (4 at 2.89 to 2.91 and 2 at 3.70 to 3.81 Å)", "Ag1": "2 Ni at 2.62 Å, 1 Ag at 2.81 Å and 6 La at 3.20 to 3.27 Å", "Ag2": "1 Ni at 2.69 Å, 1 Ag at 2.98 Å and 7 La at 3.19 to 3.36 Å"}, "shortest_distances_of_other_pairs_Å": {"Ni–Ni": 3.99}, "lowest_mixture_of_other_formulas": [{"formula": "La4Ni2Ag3", "space_group": "P2/m", "share_of_atoms": 0.45, "formation_energy_eV_per_atom": -0.289, "structure_is_by_analogy": true}, {"formula": "LaAg2", "space_group": "Imma", "share_of_atoms": 0.3, "formation_energy_eV_per_atom": -0.3, "structure_is_from": "the Materials Project"}, {"formula": "La2Ni2Ag", "space_group": "Cmmm", "share_of_atoms": 0.25, "formation_energy_eV_per_atom": -0.296, "structure_is_from": "Alexandria"}], "energy_above_that_mixture_meV_per_atom": 37}, "structure": {"cell": {"a": 11.395, "b": 3.991, "c": 12.02, "beta": 115.03}, "sites": [["La", "4i", 0.0612, 0, 0.3562], ["La", "4i", 0.2002, 0, 0.1226], ["Ni", "4i", 0.2839, 0, 0.6978], ["Ag", "4i", 0.369, 0, 0.4164], ["Ag", "4i", 0.4786, 0, 0.1139]], "relaxed_in": "r²SCAN", "before_relaxation": {"source": "a calculated one from the Alexandria database", "space_group": "C2/m", "cell": {"a": 11.448, "b": 4.014, "c": 12.102, "beta": 114.94}, "sites": [["La", "4i", 0.0592, 0, 0.3554], ["La", "4i", 0.1996, 0, 0.1226], ["Ni", "4i", 0.2855, 0, 0.6989], ["Ag", "4i", 0.3682, 0, 0.4172], ["Ag", "4i", 0.4761, 0, 0.1134]]}}, "notes_on_the_results": {"notes": ["No lower state came from starting with parallel or opposed spins."]}, "run_times": {"relaxation_and_ground_state": ["The learned potential PET-OMat, first guess at the structure, which DFT may not use (10 atoms): 10 s on 4 vCPUs (AMD EPYC).", "r²SCAN single point, 4 runs (10 atoms): from 12 s (180 k-points, light settings) to 39 s (40 k-points, spin-polarised) on 4 vCPUs, summing to 1.7 min.", "r²SCAN single point, 9 runs: from 6 s (10 atoms, 135 k-points, spin-polarised, light settings) to 37 s (20 atoms, 90 k-points, spin-polarised, light settings) on 16 vCPUs (AMD EPYC), summing to 2.2 min.", "r²SCAN relaxation (10 atoms, 180 k-points, 4 steps): 19 s on 16 vCPUs (Intel Xeon).", "r²SCAN single point with band energies (10 atoms, 200 k-points, bands at 294 k-points): 17 s on 16 vCPUs (AMD EPYC).", "Together these used 52 vCPU-minutes."]}}